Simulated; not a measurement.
{"formula": "Ca2MnI6", "space_group": "R-3", "property": "magnetic ground state among collinear orders", "method": {"name": "r²SCAN+U+rVV10 (U = 1.7 eV on Mn)", "program": "dft", "known_error": "On oxides and halides with a U in our tests, it told rightly whether a magnet has a net moment or is an antiferromagnet in 158 of 184, missed measured ordered moments by 0.3 μB on average, and gave an order to 10 of 11 that really have none. Its competing phases and elements may have used any of our builds. Put on one zero, their energies agreed within 0.13 meV per atom in nine of ten, but about one magnetic run in fifty ended in another state."}, "notes": ["The moments are spins alone, and a site's is that within a sphere whose radius is about 0.4 of its atom's shortest bond.", "The values with spin–orbit coupling rest on a further run, with no atom moved and the spins started along c. All the others leave it out.", "In our tests on five chlorides and bromides, the gap in r²SCAN with a U was up to 1.5 eV too narrow.", "With spin–orbit coupling a gap in r²SCAN+U+rVV10 is usually too narrow, so it needn't be nearer the real one than the gap without."], "caution": "Some of these results are doubtful; see the notes after them.", "structure": {"cell": {"a": 7.559, "c": 20.787}, "sites": [["Ca", "6c", 0, 0, 0.3322], ["Mn", "3a", 0, 0, 0], ["I", "18f", -0.0027, 0.314, 0.9166]], "relaxed_in": "r²SCAN+U+rVV10 (U = 1.7 eV on Mn)", "starting_structure": "a calculated one, made by putting other elements into a structure from the Materials Project or the Crystallography Open Database and relaxing it with the learned potential PET-OMat"}, "values": {"magnetic_order": "antiferromagnetic", "kind_of_order_is_decided_in_this_method": false, "net_moment_μB_per_formula_unit": 0.0, "site_moments_μB": {"Mn": [4.65, -4.65]}, "with_spin_orbit": {"sizes_of_spin_moments_μB": {"Mn": 4.65}}, "without_it_on_the_same_k_points": {"sizes_of_spin_moments_μB": {"Mn": 4.65}}, "list_of_orders": [{"order": "the ground state's order (spins opposed in none of the Mn–Mn pairs at 7.56 Å and all at 8.19 Å)", "energy_meV_per_magnetic_atom": -0.5}, {"order": "spins opposed in 2/3 of the Mn–Mn pairs at 7.56 Å and 2/3 at 8.19 Å", "energy_meV_per_magnetic_atom": -0.4}, {"order": "spins opposed in 2/3 of the Mn–Mn pairs at 7.56 Å and 1/3 at 8.19 Å", "energy_meV_per_magnetic_atom": -0.3}, {"order": "parallel spins", "energy_meV_per_magnetic_atom": 0}]}, "ground_state": {"method": "r²SCAN+U+rVV10", "program": "dft", "energy_above_hull_meV_per_atom": 10}, "notes_on_the_results": {"notes": ["By their coarse meshes of k-points, the list's energies can be several meV off.", "The magnetic order is undecided, since the lowest states are too close to rank with confidence. One of them has a net moment of 5.0 μB per formula unit, and the values are for another. Spins are parallel out to 7.56 Å, and opposed in all of the Mn–Mn pairs at 8.19 Å and in all at 11.14 Å. The spins form alternating (001) layers, 6.9 Å apart. With its spins parallel, the net moment is 5.00 μB per formula unit, which counts the spin outside the spheres too. The spins lie 7.6 Å or more apart and hardly couple, so they would be paramagnetic at all but the lowest temperatures.", "This is the lowest state found from four collinear starts. The list's distances and energies, per Mn, are from rougher runs with fewer k-points, on the structure relaxed from parallel spins. With the full k-points, and relaxed only where that promised a gain, this state lies 0.5 meV per Mn below parallel spins. Relaxing this order promised next to no gain, so its structure is the one to which the parallel start relaxed. The gap depends on the order: in r²SCAN+U+rVV10 and on the same k-points, another state, with a net moment of 5.0 μB per formula unit, has a gap that is 0.09 eV narrower.", "The ground state's band edges weren't searched for again with spin–orbit coupling, so its gap with that may be too wide."]}}